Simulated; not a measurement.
{"formula": "Ba2ZnTeO6", "space_group": "R-3m", "property": "quasiparticle band gap", "method": {"name": "G₀W₀ from r²SCAN with the DFT code's correction for the incomplete basis and the self-energy's off-diagonal terms, without phonons or spin–orbit coupling, but for the values that name the coupling", "program": "The DFT code, with the basis correction and the off-diagonal terms from", "known_error": "In our tests on 8 compounds of Zn, G₀W₀ from r²SCAN with the basis correction and the self-energy's diagonal alone missed 4 measured band gaps by 0.3 eV on average (by 11% in the median) and by 0.6 at worst, and was too wide in 3 and too narrow in 1. It lay from 0.13 eV below to 1.20 eV above the 4 measured optical gaps, which excitons can lower, and differed from them by 18% in the median. Spin–orbit coupling was included in those tests. This record also has the off-diagonal terms, which usually narrow the gaps of Zn's oxides. With them and with spin–orbit coupling, in 3 compounds of Zn, G₀W₀ from r²SCAN missed 3 measured band gaps by 0.2 eV on average (by 9% in the median) and by 0.3 at worst, and was too wide in 2 and too narrow in 1."}, "notes": ["For the gap with spin–orbit coupling, each band edge is moved as the coupling moves it in r²SCAN.", "Excitons absorb light below this gap: by some tens of meV in a covalent semiconductor, by up to several tenths of an eV in an oxide, and by 1 to 4 eV where molecular ions or separate groups, such as NO₂⁻ or VO₄³⁻, hold them.", "Coordinates of k are in the reciprocal axes of the conventional cell."], "caution": "Some of these results are doubtful; see the notes after them.", "structure": {"cell": {"a": 5.835, "c": 28.715}, "sites": [["Ba", "6c", 0, 0, 0.1276], ["Ba", "6c", 0, 0, 0.2812], ["Zn", "6c", 0, 0, 0.4032], ["Te", "3a", 0, 0, 0], ["Te", "3b", 0, 0, 0.5], ["O", "18h", 0.1531, 0.8469, 0.4598], ["O", "18h", 0.1553, 0.8447, 0.0391]], "relaxed_in": "r²SCAN", "starting_structure": "a calculated one from the Materials Cloud three-dimensional crystals database, as copied in the data set Massive Atomic Diversity"}, "values": {"band_gap_eV": 4.46, "gap_type": "indirect, but nearly direct", "valence_top_at": "zone-boundary point k = (0, 0.5, 1)", "conduction_bottom_at": "Γ", "least_direct_gap_eV": 4.52, "least_direct_gap_at": "Γ", "numerical_error_eV": 0.25, "quasiparticle_weight_at_valence_top": 0.77, "quasiparticle_weight_at_conduction_bottom": 0.83, "gap_between_the_same_states_in_r²SCAN_eV": 2.75, "gap_between_the_same_states_with_bare_exchange_eV": null, "band_gap_with_spin_orbit_eV": 4.47, "least_direct_gap_with_spin_orbit_eV": 4.52}, "measured": ["Measured: band gap 3.52 eV (12-layer polytype, powder, UV-visible absorption)."], "ground_state": {"method": "r²SCAN", "program": "dft", "energy_above_hull_meV_per_atom": 0, "band_gap_eV": 2.77, "band_gap_with_spin_orbit_eV": 2.78, "magnetic_order": "none"}, "notes_on_the_results": {"notes": ["Other k-points, in another valley or along a flat band, lie so near an edge in energy that whether the gap is direct is too close to tell. Taken at face value, the valence band is 0.03 eV lower at a point near k = (0, 0.29, 1) than at the zone-boundary point k = (0, 0.5, 1).", "On 25 k-points, with the screening and the empty bands cut off at 100 eV, G₀W₀'s gap is an unconverged 4.29 eV between the two states that form the edges with the basis correction, but before the bands mix. Extrapolating the mesh, from 4 and 25 points, changes that by 0.00 eV. The DFT code's own correction for the incomplete basis, taken from two further runs on that finer mesh, one without it and one with it and with the program's own choice of bands and screening cutoff, changes it by +0.19 eV. The self-energy's off-diagonal terms, which let the bands mix, are from one more run on that mesh, and change the gap by −0.02 eV. An edge lies between the mesh's points, where the correction is interpolated. The numerical error is about ±0.25 eV, mostly from the basis. The basis's share of that error isn't measured for this crystal, but is taken as 40% of the correction, and at least 0.25 eV. That of the mixing isn't estimated, and is left out.", "An edge lies at a k-point that only the coarser mesh has, so the gap with bare exchange isn't given.", "Where r²SCAN mixes Zn's filled 3d levels into the valence top, the off-diagonal terms can undo part of that and raise the top, though no second code has checked by how much.", "The weights Z, the gaps between the same states and any remark on the bands' order are for the states before they mix.", "The compact d levels of Zn converge very slowly with the basis in GW, so where they form a band edge, the gap rests on the DFT code's correction for that basis, and may be off by a few tenths of an eV. Its accuracy isn't established for Zn, where the error may be larger.", "Spin–orbit coupling changes r²SCAN's gap by under 0.02 eV.", "The quasiparticle equation is linearised, but for the off-diagonal terms' effect, which is the difference between its roots with and without them. The weights Z are from the runs without the basis correction.", "The DFT code gives the quasiparticle levels and their correction for the basis, and our own scripts extrapolate them in k-points and interpolate them onto a denser mesh of k-points."]}, "run_times": {"this_property": ["G₀W₀@r²SCAN quasiparticle energies with their ground state (20 atoms, 4 k-points, 725 bands, 100 eV screening cutoff): 28 s on 4 vCPUs (Intel Xeon).", "G₀W₀@r²SCAN quasiparticle energies with their ground state (20 atoms, 25 k-points, 725 bands, 100 eV screening cutoff): 12 s on 16 vCPUs (AMD EPYC).", "r²SCAN single point with band energies (20 atoms, 32 k-points, bands at 4 k-points): 15 s on 4 vCPUs (Intel Xeon).", "G₀W₀@r²SCAN quasiparticle energies without the basis correction, with their ground state (20 atoms, 25 k-points, 725 bands, 100 eV screening cutoff): 76 s on 4 vCPUs (Intel Xeon).", "G₀W₀@r²SCAN quasiparticle energies with the basis correction, with their ground state (20 atoms, 25 k-points, 458 bands, 100 eV screening cutoff): 81 s on 4 vCPUs (Intel Xeon).", "G₀W₀@r²SCAN quasiparticle energies with the basis correction and off-diagonal terms, with their ground state (20 atoms, 25 k-points, 458 bands, 100 eV screening cutoff): 88 s on 4 vCPUs (Intel Xeon).", "r²SCAN+SOC single point with band energies (20 atoms, 32 k-points, with a search for the band edges over many further k-points): 12 s on 16 vCPUs (AMD EPYC).", "Together these used 26 vCPU-minutes."]}}